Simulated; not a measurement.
{"formula": "Sr2YPd3Sb4", "space_group": "P-4m2", "property": "orbital make-up of the electronic states", "method": {"name": "r²SCAN+rVV10, with Löwdin's projections of the states", "program": "our DFT code", "known_error": "In our tests on 61 crystals, our DFT code and VASP agreed within 0.05 eV on a centre and 1 point on a share nine times in ten, but another choice of orbitals often changes a share by 10 to 60% of itself, and typically moves a centre by 0.1 eV, or by 0.3 for an early metal's d and 0.7 for a metal's p."}, "notes": ["Our DFT code projects the states on free atoms' orbitals, made orthogonal by Löwdin's method, and our own script averages over energy, so counts and shares are approximate.", "A shell's centre is the mean energy of the middle 80% of its filled states, over all its element's atoms, and its marks are the means around their 10% and 90% points. Its count includes its share of the bonds, so a formally empty shell has one too.", "Energies are from the Fermi level, and states are counted down to −12 eV, or −17 for Y 4d, Sb 5s and Sb 5p. A shell may have gaps between its marks, so its centre is a mean and needn't be a level. Weight in a distant band can pull a mark far out, and the centre too.", "Densities of states are of both spins, and are converged to about 5%, except beside narrow peaks and in dips. Those at the Fermi level are averaged over about 0.1 eV, so beside a steep edge they take in its tail.", "The rest of the states lies in shells that aren't named, such as most elements' outer s, or in no orbital, as between the atoms. Most metals' empty p shells aren't projected on, so their neighbours' counts and shares take in part of that weight.", "The empty d shell of Sr is projected on for the shares, and not for the counts.", "The d shells of Sr and Y are wide enough to take in part of the neighbours' states, so their weight in the filled states and at the Fermi level can be too high.", "These states are calculated without spin–orbit coupling, which would split Sb 5p."], "structure": {"cell": {"a": 4.58, "c": 11.986}, "sites": [["Sr", "2g", 0, 0.5, 0.2669], ["Y", "1a", 0, 0, 0], ["Pd", "1b", 0.5, 0.5, 0], ["Pd", "2g", 0, 0.5, 0.6203], ["Sb", "1c", 0.5, 0.5, 0.5], ["Sb", "1d", 0, 0, 0.5], ["Sb", "2g", 0, 0.5, 0.8451]], "relaxed_in": "r²SCAN+rVV10", "starting_structure": "a calculated one from the Alexandria database"}, "values": {"filled_shells": {"Y 4d": {"electrons_per_atom": 2.1, "centre_eV": -2.17, "lower_mark_eV": -6.7, "upper_mark_eV": -0.4}, "Pd 4d": {"electrons_per_atom": 9.4, "centre_eV": -3.04, "lower_mark_eV": -4.6, "upper_mark_eV": -1.4}, "Sb 5s": {"electrons_per_atom": 1.7, "centre_eV": -9.47, "lower_mark_eV": -11.3, "upper_mark_eV": -4.4}, "Sb 5p": {"electrons_per_atom": 3.8, "centre_eV": -2.92, "lower_mark_eV": -5.4, "upper_mark_eV": -0.7}}, "states_at_the_fermi_level_per_eV_per_atom": 0.5, "mean_states_per_eV_per_atom_in_ranges_from_the_fermi_level": {"−1.5 to 0 eV": 0.58, "−0.3 to 0 eV": 0.5, "0 to 0.3 eV": 0.24, "0 to 1.5 eV": 0.32}, "shares_at_the_fermi_level_percent": {"Sb 5p": 42, "Pd 4d": 29, "Y 4d": 11, "Sr 4d": 8, "Sb 5s": 4, "the rest": 5}, "states_at_the_fermi_level_per_eV_per_atom_of_its_element": {"Sr 4d": 0.2, "Y 4d": 0.57, "Pd 4d": 0.49, "Sb 5s": 0.055, "Sb 5p": 0.53}}, "ground_state": {"method": "r²SCAN+rVV10", "program": "our DFT code", "energy_above_hull_meV_per_atom": 97, "magnetic_order": "none"}, "notes_on_the_results": {"notes": ["Within 1.5 eV of the Fermi level the density of states, per eV and atom and averaged over about 0.1 eV, is highest (0.91) at the lower end of that range. Within 1.5 eV of the Fermi level it is lowest (0.069) at +0.30 eV."]}, "run_times": {"this_property": ["Our DFT code, r²SCAN+rVV10 single point with density of states, 2 runs (10 atoms, 192 k-points, 1,176-point k-mesh for the density of states): 31 to 80 s each on 16 vCPUs.", "Of these, the runs added for the analysis of the shells (methods run: r²SCAN+rVV10) used 21 vCPU-minutes.", "Of these, the runs added for the analysis of the Fermi level (methods run: r²SCAN+rVV10) used 8.3 vCPU-minutes.", "A calculation may also rest on runs that weren't added for it."]}}